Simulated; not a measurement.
{"formula": "MgI2·8H2O", "space_group": "Cmce", "property": "effective masses", "method": {"name": "r²SCAN+rVV10 without spin–orbit coupling or phonons, as the bare bands' conductivity masses, averaged over each edge's carriers at 300 K", "program": "The DFT code and BoltzTraP2 26.3.1", "known_error": "We have no test on crystals of molecules, whose masses depend strongly on the functional, and whose real carriers often hop as small polarons."}, "notes": ["A carrier's mass is the harmonic mean over directions.", "The distance to the next band is the least at one k-point, among the states within 0.1 eV of the edge.", "Spin–orbit coupling on its heavy atoms can change the masses markedly.", "Coordinates of k are in the reciprocal axes of the conventional cell.", "The remaining notes are on the crystal's structure and ground state.", "In a crystal of molecules, the gap in r²SCAN+rVV10 was typically 35 to 45% narrower than by G₀W₀ in our tests.", "With spin–orbit coupling a gap in r²SCAN+rVV10 is usually too narrow, so it needn't be nearer the real one than the gap without."], "values": {"electron_mass_mₑ": 0.41, "electron_masses_by_direction_mₑ": {"along a": 0.4, "along c": 0.4, "along b": 0.43}, "electron_density_of_states_mass_mₑ": 0.41, "effective_density_of_conduction_states_at_300_K_per_cm3": 6.5e+18, "conduction_bottom_at": "Γ", "distance_to_the_next_conduction_band_eV": 1.48, "hole_mass_mₑ": 2.9, "hole_masses_by_direction_mₑ": {"along a": 1.6, "along b": 4.9, "along c": 5.2}, "hole_density_of_states_mass_mₑ": 2.9, "effective_density_of_valence_states_at_300_K_per_cm3": 1.2e+20, "valence_top_at": "zone-boundary point k = (0, 1, 0)", "distance_to_the_next_valence_band_eV": 0.0}, "structure": {"cell": {"a": 8.232, "b": 16.072, "c": 9.373}, "sites": [["Mg", "4a", 0, 0, 0], ["O", "8d", 0.2514, 0, 0], ["O", "8e", 0.25, 0.1524, 0.25], ["O", "8f", 0, 0.0437, 0.205], ["O", "8f", 0, 0.1182, 0.9211], ["H", "8f", 0, 0.1307, 0.8193], ["H", "8f", 0, 0.1717, 0.9698], ["H", "16g", 0.0939, 0.0791, 0.226], ["H", "16g", 0.1788, 0.0461, 0.5276], ["H", "16g", 0.2218, 0.1885, 0.3292], ["I", "8f", 0, 0.1801, 0.5637]], "relaxed_in": "r²SCAN+rVV10", "starting_structure": "a calculated one from the Materials Project"}, "ground_state": {"method": "r²SCAN+rVV10", "program": "dft", "energy_above_hull_meV_per_atom": 3, "magnetic_order": "none"}, "run_times": {"this_property": ["r²SCAN+rVV10 single point with band energies, 6 runs (54 atoms, 3×3×3 k-mesh): from 8 s (bands at 24 k-points) to 68 s (bands at 320 k-points) on 16 vCPUs, summing to 2.4 min.", "BoltzTraP2, band interpolation and Boltzmann transport (54 atoms, 9 bands, 232 irreducible k-points): 6 s on 4 vCPUs (Intel Xeon).", "Together these used 39 vCPU-minutes."]}}